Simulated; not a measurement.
{"formula": "Ta3Mo8", "space_group": "C2/m", "property": "optical response and colour of a metal", "method": {"name": "r²SCAN", "program": "dft", "known_error": "In our tests on 21 metals, its reflectance near 633 nm missed the measured one by 4 percentage points in the median, but by 19 to 28 in copper, TiN and AuAl₂, and in an earlier test by 38 in VN."}, "notes": ["The spectrum is that of independent particles, without local fields or spin–orbit coupling. The free electrons' damping isn't calculated, but taken as 0.1 eV. The transitions between bands are smeared by 0.1 eV, and their lifetimes, which would smooth peaks and dips, are left out.", "A reflectance is a flat surface's at normal incidence, and the colour is that of its mirror reflection in daylight. They and ε are means over polarisations. The film is free-standing and has that mean ε, and the sunlight is AM1.5G. The sphere is far smaller than the wavelength, and a value for a range is a mean over photon energy.", "The lowest plasmon is taken as the first energy at which ε₁ rises through zero with an ε₂ under 2, or under 5 if that zero is sharp. The strongest peak of energy loss can lie far higher. Over 8 eV ε₁ often grazes zero, so the plasmon can be many eV wide, and another zero could have counted. Its energy hasn't been tested against measurement."], "structure": {"cell": {"a": 13.147, "b": 4.502, "c": 6.96, "beta": 120.15}, "sites": [["Ta", "2a", 0, 0, 0], ["Ta", "4i", 0.2714, 0, 0.3633], ["Mo", "4i", 0.0879, 0, 0.4566], ["Mo", "4i", 0.1833, 0, 0.9052], ["Mo", "4i", 0.3637, 0, 0.8211], ["Mo", "4i", 0.4565, 0, 0.2714]], "relaxed_in": "r²SCAN", "starting_structure": "a guess, made by putting other elements into another crystal's structure, and relaxing or resizing it with learned potentials"}, "values": {"unscreened_plasma_energy_of_free_electrons_eV": 6.63, "least_unscreened_plasma_energy_over_polarisations_eV": 6.38, "polarisation_of_plasmon_and_onset": "none, as they are those of the mean ε", "lowest_plasmon_eV": 10.98, "interband_onset_eV": null, "reflectance_percent": {"450 nm": 58, "550 nm": 57, "633 nm": 60, "650 nm": 61}, "permittivity_at_633_nm": {"ε1": -2.2, "ε2": 28}, "interband_ε2": {"0.5 eV": 52, "0.75 eV": 36, "1 eV": 38, "1.25 eV": 39, "1.5 eV": 34, "2 eV": 27, "3 eV": 23, "5 eV": 21}, "plasmonic_quality_−ε1/ε2_at_633_nm": 0.08, "colour_CIELAB": {"L*": 81, "a*": 2, "b*": 1, "C*": 2}, "sunlight_absorbed_by_an_opaque_piece_percent": 35, "daylight_through_a_10_nm_film_percent": 16, "width_of_hyperbolic_range_eV": 0.0, "absorption_of_a_small_sphere_in_water_um2_per_um3": {"400 to 700 nm": 10, "700 to 1350 nm": 3.8}, "mean_interband_ε2_from_800_to_2500_nm": 38}, "ground_state": {"method": "r²SCAN", "program": "dft", "energy_above_hull_meV_per_atom": 6, "magnetic_order": "none"}, "notes_on_the_results": {"notes": ["The free electrons' plasma energy is 6.63 eV (6.9 along b, 6.6 at 53° from c and 6.4 at 23° from a). The mean ε₁ first rises through zero at 2.23 eV, but with an ε₂ of 26 that is too damped to count as a plasmon. The lowest zero that is sharp, or has little loss, is the plasmon at 10.98 eV.", "The mean ε₂ of the transitions between bands is already over 1 at 0.3 eV, the lowest energy that is looked at, so no onset is given. A clear window, in which it stays under 1 just above the plasmon, is looked for only where the plasmon lies under 5 eV.", "At 633 nm, depending on the polarisation, the reflectance runs from 59 to 62%, a contrast of 2 points by the unrounded values.", "The absorption of a small sphere of it in water has no strong, clear peak between 0.5 and 5 eV, but rises to 25 μm² per μm³ by 5 eV. The sphere's plasmon needs ε₁ near −3.5 and a small ε₂.", "From 3.46 eV to 3.80 eV, ε₁ is negative for one polarisation and positive for another, and that is the widest of several such stretches. But to count as hyperbolic it has to be larger in size than ε₂ in both, and no such range is 0.05 eV wide. Within that stretch it comes nearest at 3.63 eV, where ε is −0.77 + 20i along b and 0.73 + 19i at 20° from a."]}, "run_times": {"this_property": ["r²SCAN single point with independent-particle optics (11 atoms, 384 k-points, 186 bands, k·p interpolation between the k-points): 97 s on 16 vCPUs (AMD EPYC)."]}}